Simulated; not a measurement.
{"formula": "GeO2", "space_group": "R32", "property": "refractive index and optical absorption", "method": {"name": "r²SCAN by independent particles, moved to HSE06's gap, without excitons, local fields, phonons or spin–orbit coupling", "program": "dft", "known_error": "In our tests on 54 crystals with direct gaps over 1.2 eV, it missed the refractive index measured below the gap by 3% on average, while Abbe numbers were about a quarter too high, and absorption near the edge was often only half the measured."}, "notes": ["The remaining notes are on the crystal's structure and ground state.", "The gap in r²SCAN is typically 20 to 30% too narrow, by our tests."], "values": {"refractive_index_at_long_wavelengths": 1.51, "electronic_permittivity": 2.29, "refractive_index_at_589_nm": 1.53, "refractive_index_at_589_nm_by_polarisation": {"across c": 1.53, "along c": 1.52}, "birefringence_at_long_wavelengths": 0.01, "birefringence_at_589_nm": 0.009, "abbe_number": 51, "onset_of_direct_absorption_at_1_per_μm_eV": 6.23, "onset_above_band_gap_eV": 0.84, "onset_of_direct_absorption_at_10_per_μm_eV": 6.49, "direct_absorption_at_589_nm_per_μm": 0, "efficiency_of_an_ideal_solar_cell_0.5_μm_thick_by_direct_absorption_percent": 0.0}, "measured": ["Measured on GeO2 (P42/mnm): electronic permittivity 4.1 (in the basal plane).", "Measured on GeO2 (P42/mnm): electronic permittivity 4.4 (along c).", "Measured on GeO2 (quartz, P3121): refractive index 1.735.", "Measured on GeO2 (P3221): refractive index 1.695 (single crystal, at 589 nm, in the basal plane, polarizing microscope).", "Measured on GeO2 (P3121): refractive index 1.735 (at 589 nm, along c, polarizing microscope).", "Measured on GeO2 (amorphous): refractive index 1.6.", "Measured on GeO2 (α-quartz type, P3121): refractive index 1.695 (in the basal plane).", "Measured on GeO2 (hexagonal, P3121): size of the birefringence 0.04."], "structure": {"cell": {"a": 8.405, "c": 8.317}, "sites": [["Ge", "9d", 0.2163, 0, 0], ["O", "9d", 0.8017, 0, 0], ["O", "9e", 0.3212, 0, 0.5]], "relaxed_in": "r²SCAN", "starting_structure": "a calculated one from the Alexandria database"}, "ground_state": {"method": "r²SCAN", "program": "dft", "energy_above_hull_meV_per_atom": 118, "magnetic_order": "none"}, "notes_on_the_results": {"notes": ["Every transition is moved up by 1.22 eV, which makes the least direct gap 5.39 eV, as in HSE06. That is also its band gap.", "The transition across r²SCAN's least direct gap, at Γ, is weak: its Kane energy 2|p|²/m is 0.01 eV, as a mean over polarisations (0.00 across c and 0.04 along c). The first transition at that point whose mean Kane energy is 1 eV or more lies 0.86 eV higher.", "Direct absorption that is under 1 per μm, but can still matter in a thick piece, begins at the least direct gap of 5.39 eV.", "The polarisations' onsets lie close together: their spread, from where one reaches 1 per μm to where all do, is 0.01 eV.", "Up to 12 eV, the mean ε₂, smoothed by 0.1 eV, has peaks of 1.6 at 7.6 eV and 1.3 at 9.2 eV.", "The onsets share the error of HSE06's gap. In our tests on crystals other than halides to which it gave 4 to 6 eV, HSE06 missed 14 measured band gaps by 0.4 eV on average, nearly always too narrow, and 28 edges of absorption by as much, either way.", "The remaining notes are on the crystal's structure and ground state.", "The crystal lies 118 meV per atom above another structure of this formula, one from the Materials Project in space group P4_2/mnm."]}, "run_times": {"this_property": ["HSE06 single point with band energies (9 atoms, 54 k-points, bands at 2 k-points): 22 s on 16 vCPUs (AMD EPYC).", "r²SCAN single point with independent-particle optics (9 atoms, 5×5×5 k-mesh, 73 bands, k·p interpolation between the k-points): 26 s on 4 vCPUs (AMD EPYC).", "r²SCAN single point with independent-particle optics (9 atoms, 5×5×5 k-mesh, 1 k-point for the optics, 19 empty bands): 8 s on 4 vCPUs (AMD EPYC).", "Together these used 8.1 vCPU-minutes."]}}